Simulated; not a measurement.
{"formula": "Nb2As", "space_group": "Pnma", "property": "orbital make-up of the electronic states", "method": {"name": "r²SCAN, with Löwdin's projections of the states", "program": "our DFT code", "known_error": "In our tests on 61 crystals, our DFT code and VASP agreed within 0.05 eV on a centre and 1 point on a share nine times in ten, but another choice of orbitals often changes a share by 10 to 60% of itself, and typically moves a centre by 0.1 eV, or by 0.3 for an early metal's d and 0.7 for a metal's p."}, "notes": ["Our DFT code projects the states on free atoms' orbitals, made orthogonal by Löwdin's method, and our own script averages over energy, so counts and shares are approximate.", "A shell's centre is the mean energy of the middle 80% of its filled states, over all its element's atoms, and its marks are the means around their 10% and 90% points. Its count includes its share of the bonds, so a formally empty shell has one too.", "Energies are from the Fermi level, and states are counted down to −17 eV. A shell may have gaps between its marks, so its centre is a mean and needn't be a level. Weight in a distant band can pull a mark far out, and the centre too.", "Densities of states are of both spins, and are converged to about 5%, except beside narrow peaks and in dips. Those at the Fermi level are averaged over about 0.1 eV, so beside a steep edge they take in its tail.", "The rest of the states lies in shells that aren't named, such as most elements' outer s, or in no orbital, as between the atoms. Most metals' empty p shells aren't projected on, so their neighbours' counts and shares take in part of that weight."], "structure": {"cell": {"a": 6.867, "b": 3.522, "c": 8.445}, "sites": [["Nb", "4c", 0.0383, 0.25, 0.1632], ["Nb", "4c", 0.1433, 0.25, 0.5593], ["As", "4c", 0.2562, 0.25, 0.8531]], "relaxed_in": "r²SCAN", "starting_structure": "a calculated one from the Open Quantum Materials Database"}, "values": {"filled_shells": {"Nb 4d": {"electrons_per_atom": 4.4, "centre_eV": -2.8, "lower_mark_eV": -6.5, "upper_mark_eV": -0.7}, "As 4s": {"electrons_per_atom": 1.4, "centre_eV": -12.77, "lower_mark_eV": -13.3, "upper_mark_eV": -10.5}, "As 4p": {"electrons_per_atom": 3.5, "centre_eV": -5.08, "lower_mark_eV": -6.5, "upper_mark_eV": -2.9}}, "states_at_the_fermi_level_per_eV_per_atom": 0.52, "mean_states_per_eV_per_atom_in_ranges_from_the_fermi_level": {"−1.5 to 0 eV": 0.42, "−0.3 to 0 eV": 0.53, "0 to 0.3 eV": 0.68, "0 to 1.5 eV": 0.82}, "shares_at_the_fermi_level_percent": {"Nb 4d": 88, "As 4p": 6, "As 4s": 1, "the rest": 5}, "states_at_the_fermi_level_per_eV_per_atom_of_its_element": {"Nb 4d": 0.69, "As 4s": 0.017, "As 4p": 0.088}}, "ground_state": {"method": "r²SCAN", "program": "our DFT code", "energy_above_hull_meV_per_atom": 55, "magnetic_order": "none"}, "notes_on_the_results": {"notes": ["Within 1.5 eV of the Fermi level the density of states, per eV and atom and averaged over about 0.1 eV, is highest (1.06) at the upper end of that range. Within 1.5 eV of the Fermi level it is lowest (0.25) at −1.15 eV.", "The remaining notes are on the crystal's structure and ground state.", "The crystal lies 55 meV per atom above another structure of this formula, one built by analogy in space group Pnnm.", "Another structure of this formula, one from the Materials Project in space group Pmma, lies 50 meV per atom below the crystal."]}, "run_times": {"this_property": ["Our DFT code, r²SCAN single point with density of states (12 atoms, 250 k-points, 1,520-point k-mesh for the density of states): 73 s on 16 vCPUs (Intel Xeon)."]}}